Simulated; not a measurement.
{"formula": "YRuGa2", "space_group": "Pnma", "property": "plasma frequency and Fermi velocity", "method": {"name": "r²SCAN", "program": "The DFT code and BoltzTraP2 26.3.1", "known_error": "In our tests on 28 metals, its plasma frequencies missed the measured ones by 13% in the median and were mostly too high, most of all in the magnets Fe and FeSn, at 1.7 and 2.6 times the measured."}, "notes": ["BoltzTraP2 interpolated the bands from 833 irreducible k-points. The sums over the Fermi surface are at 300 K, without spin–orbit coupling. The plasma frequency is Drude's, unscreened. All electrons are taken to have one mean free path λ, which isn't calculated. Correlations that make electrons heavier are left out."], "values": {"plasma_frequency_eV": 1.83, "rms_fermi_velocity_1e5_m_per_s": 2.59, "resistivity_times_mean_free_path_1e-16_ohm_m2": 42.3, "lowest_plasma_frequency_eV": 1.2, "highest_plasma_frequency_eV": 2.66, "resistivity_times_mean_free_path_along_best_axis_1e-16_ohm_m2": 20.8, "resistivity_times_mean_free_path_along_worst_axis_1e-16_ohm_m2": 93.0}, "structure": {"cell": {"a": 7.393, "b": 6.787, "c": 5.9}, "sites": [["Y", "4c", 0.0423, 0.25, 0.1076], ["Ru", "4c", 0.3624, 0.25, 0.8436], ["Ga", "8d", 0.1571, 0.0544, 0.5894]], "relaxed_in": "r²SCAN", "starting_structure": "a calculated one from the Alexandria database"}, "ground_state": {"method": "r²SCAN", "program": "dft", "energy_above_hull_meV_per_atom": 5, "magnetic_order": "none"}, "notes_on_the_results": {"notes": ["The plasma frequency is 2.66 eV along a, 1.25 along b and 1.20 along c, with a root mean square of 1.83. On their own k-mesh, these sums have 0.36 states per eV and atom at the Fermi level.", "The resistivity times λ is 20.8 × 10⁻¹⁶ Ω m² along a, 83.7 along c and 93.0 along b, with a harmonic mean of 42.3."]}, "run_times": {"this_property": ["r²SCAN single point with band energies, 7 runs (16 atoms, 160 k-points): from 15 s (bands at 54 k-points) to 53 s (bands at 833 k-points) on 16 vCPUs (AMD EPYC), summing to 3.6 min.", "BoltzTraP2, band interpolation and Boltzmann transport, 4 runs (16 atoms, 6 bands): from 2 s (128 irreducible k-points) to 5 s (833 irreducible k-points) on 4 vCPUs (AMD EPYC), summing to 12 s.", "Together these used 58 vCPU-minutes."]}}